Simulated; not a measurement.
{"formula": "Ca5YGa6", "space_group": "Immm", "property": "plasma frequency and Fermi velocity", "method": {"name": "r²SCAN", "program": "The DFT code and BoltzTraP2 26.3.1", "known_error": "In our tests on 28 metals, its plasma frequencies missed the measured ones by 13% in the median and were mostly too high, most of all in the magnets Fe and FeSn, at 1.7 and 2.6 times the measured."}, "notes": ["BoltzTraP2 interpolated the bands from 2236 irreducible k-points. The sums over the Fermi surface are at 300 K, without spin–orbit coupling. The plasma frequency is Drude's, unscreened. All electrons are taken to have one mean free path λ, which isn't calculated. Correlations that make electrons heavier are left out."], "values": {"plasma_frequency_eV": 4.65, "rms_fermi_velocity_1e5_m_per_s": 6.65, "resistivity_times_mean_free_path_1e-16_ohm_m2": 16.1, "lowest_plasma_frequency_eV": 4.25, "highest_plasma_frequency_eV": 5.0, "resistivity_times_mean_free_path_along_best_axis_1e-16_ohm_m2": 14.7, "resistivity_times_mean_free_path_along_worst_axis_1e-16_ohm_m2": 18.5}, "structure": {"cell": {"a": 5.183, "b": 7.15, "c": 15.524}, "sites": [["Ca", "2a", 0, 0, 0], ["Ca", "4i", 0, 0, 0.3239], ["Ca", "4j", 0.5, 0, 0.1618], ["Y", "2d", 0.5, 0, 0.5], ["Ga", "4h", 0, 0.2286, 0.5], ["Ga", "8l", 0, 0.2645, 0.1635]], "relaxed_in": "r²SCAN", "starting_structure": "a calculated one from the Alexandria database"}, "ground_state": {"method": "r²SCAN", "program": "dft", "energy_above_hull_meV_per_atom": 62, "magnetic_order": "none"}, "notes_on_the_results": {"notes": ["The plasma frequency is 5.00 eV along c, 4.67 along a and 4.25 along b, with a root mean square of 4.65. On their own k-mesh, these sums have 0.45 states per eV and atom at the Fermi level.", "The resistivity times λ is 14.7 × 10⁻¹⁶ Ω m² along c, 15.7 along a and 18.5 along b, with a harmonic mean of 16.1."]}, "run_times": {"this_property": ["r²SCAN single point with band energies, 9 runs (12 atoms, 160 k-points): from 13 s (bands at 50 k-points) to 76 s (bands at 2,236 k-points) on 16 vCPUs (AMD EPYC), summing to 4.9 min.", "BoltzTraP2, band interpolation and Boltzmann transport, 5 runs (12 atoms): from 5 s (7 bands, 50 irreducible k-points) to 33 s (8 bands, 2,236 irreducible k-points) on 4 vCPUs (AMD EPYC), summing to 62 s.", "Together these used 83 vCPU-minutes."]}}